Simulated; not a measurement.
{"formula": "Ba4Ni3C5", "space_group": "C2/m", "property": "electric field gradients and quadrupole couplings", "method": {"name": "r²SCAN", "program": "our DFT code", "known_error": "In our tests on 74 crystals, 83 quadrupole couplings of various elements lay typically 10% from the measured ones, and within 25% four times in five, though small ones can be far off."}, "notes": ["The gradients are for atoms at rest. Vzz is the tensor's principal value of largest size. A coupling is the size of eQVzz/h, for the isotope's tabulated quadrupole moment Q (Stone, IAEA, INDC(NDS)-0833, 2021). A site's number counts its element's sites in the structure's order."], "caution": "Some of these results are doubtful; see the notes after them.", "values": {"sites": {"Ba1": {"Vzz_1e21_V_per_m2": -11.4, "asymmetry": 0.84, "Vzz_axis": "at 49° to its shortest bond (to C)", "isotope": "137Ba", "quadrupole_coupling_size_MHz": 64.8, "highest_NQR_line_MHz": 36.0}, "Ba2": {"Vzz_1e21_V_per_m2": -24.3, "asymmetry": 0.43, "Vzz_axis": "towards a neighbouring C", "isotope": "137Ba", "quadrupole_coupling_size_MHz": 139, "highest_NQR_line_MHz": 71.4}, "Ni1": {"Vzz_1e21_V_per_m2": 3.16, "asymmetry": 0.35, "isotope": "61Ni", "quadrupole_coupling_size_MHz": 12.4, "highest_NQR_line_MHz": 6.31}, "Ni2": {"Vzz_1e21_V_per_m2": 7.37, "asymmetry": 0.62, "isotope": "61Ni", "quadrupole_coupling_size_MHz": 28.9, "highest_NQR_line_MHz": 15.3}, "C1": {"Vzz_1e21_V_per_m2": 2.85, "asymmetry": 0.62}, "C2": {"Vzz_1e21_V_per_m2": -4.78, "asymmetry": 0.07}, "C3": {"Vzz_1e21_V_per_m2": -5.35, "asymmetry": 0.01}}}, "structure": {"cell": {"a": 11.74, "b": 4.018, "c": 10.65, "beta": 106.72}, "sites": [["Ba", "4i", 0.0972, 0, 0.3944], ["Ba", "4i", 0.2499, 0, 0.8458], ["Ni", "2a", 0, 0, 0], ["Ni", "4i", 0.4651, 0, 0.1544], ["C", "2b", 0, 0.5, 0], ["C", "4i", 0.3476, 0, 0.3801], ["C", "4i", 0.408, 0, 0.296]], "relaxed_in": "r²SCAN", "starting_structure": "a calculated one, made by putting other elements into a structure from the Materials Project or the Crystallography Open Database and relaxing it with the learned potential PET-OMat"}, "ground_state": {"method": "r²SCAN", "program": "our DFT code", "energy_above_hull_meV_per_atom": 37, "magnetic_order": "none"}, "notes_on_the_results": {"notes": ["The gradient at Ni1 and Ni2 is less sure than the known error says. In our repeats of gradients over 0.3 × 10²¹ V/m² that passed our other checks, our DFT code's and VASP's sizes differed by over a quarter at 17 of 48 sites of Ni and 12 of 44 of Ir, against 4% of all others.", "At Ni1, Ni2, C1, C2 and C3, a coarser mesh of k-points may change the gradient by up to a quarter, or by 0.04 × 10²¹ V/m² where it is small.", "Where the asymmetry is near 1, Vzz's sign and axis say little."]}, "run_times": {"this_property": ["Our DFT code, r²SCAN single point with electric field gradients, 2 runs (12 atoms): 17 s (384 k-points) and 26 s (768 k-points) on 16 vCPUs (AMD EPYC)."]}}